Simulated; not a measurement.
{"step": "SiH4* + Cl* → SiH3* + HCl*", "covered_by": "Cl*, 8 in the cell, or 7.2 a nm²", "face": "Mo(321)", "about": "Part of a network of reactions for the thermal atomic layer deposition of Mo on itself. The slab was cut from the crystal at rev-vdW-DF2's lattice (a = 3.149 Å), and is 8.2 Å thick, with its lowest 45% of atoms held. It has narrow (110) terraces, between close-packed steps. In rev-vdW-DF2's tests of this slab with Cl, CO and an adatom, a finer k-mesh than the energies' moved an energy of adsorption by up to 0.02 eV (0.9%), a wider cell (where the site was the same) by 0.010 eV (0.5%), and more held layers by 0.007 eV (0.4%), where the percentages are of those energies' mean size.", "method": "Plane-wave PAW DFT in our DFT code. rev-vdW-DF2 made the structures and vibrations, from starts that learned potentials proposed, and r²SCAN+rVV10, optB88-vdW and RPBE are single points on those structures. optB88-vdW is close kin to rev-vdW-DF2, so their agreement shows little. RPBE has no dispersion, so it binds large fragments too weakly, to the slab and to each other. A star marks what is adsorbed. Energies are electronic, with no zero-point energy unless they say so. PET-MAD ran with D3 dispersion. The slab is Mo66, with its lowest 30 atoms held, in a cell of 1.11 nm² by 25 Å, with a dipole correction. Its k-mesh is 2×2 shifted for structures and 3×3 for energies, which are extrapolated from a Gaussian smearing of 0.2 eV. Each energy had a search for lower electronic states. rev-vdW-DF2's also tested for a magnet, and the other methods have spin only where it found one. In a bond or a structure the slab's atoms are marked (s) and the layer's (l), and z is from the slab's highest atom under the layer alone. Atoms count as bonded within 1.22 times the sum of their covalent radii plus 0.1 Å, and hollows of different stacking aren't told apart. Wavenumbers are with the slab held still, so by the reduced mass the stretch of a bond to one of its atoms is too low, by up to about half where that atom is much the lighter. The layer is held still too, so the stretch of a heavy atom's bond to one of its light atoms can be several times too low. The layer's copies are spectators, and whatever the equation names is added to them. Every structure has that same count, which stay whole on the slab but are arranged anew, and its energy is taken against the layer alone, as its own search arranged it, which needn't be the lowest way. What is added can squeeze the spectators into the rest of a small cell, which can cost more than on a wide face at this coverage. Only a metal atom that is added, bare or in a complex, may bond to spectators, and not if one of its ligands is their like. Any other bond to one counts as another species, and so as another step. Whether such a layer would form, or last at a process's temperature, isn't tested here. Each reactant and product is at its lowest found, in a cell of its own with the whole layer. But SiH4* was sought by landing the free molecule, so a lower form may lie behind a barrier. A path may pass through such a form, and the values still count from the given one.", "the_layer_alone_in_rev-vdW-DF2": {"copies_by_their_bonds": {"Cl to 2 Mo": 5, "Cl to 3 Mo": 3}}, "search": "The learned potential PET-MAD began 36 scans and 80 guesses with the bonds half made, and refined the lowest. Another search began from a low pose of SiH4* that DFT had relaxed. DFT tried only the lowest few paths, and a lower one may exist. Moves between sites, of the spectators too, are taken to be faster than the step.", "known_errors": ["Against 15 barriers of small molecules on Ru, Rh, Ir and NiAl, derived from measurements (three are those of functionals that match molecular beams, one of them RPBE), the mean absolute error was 0.41 eV (46% of the mean size) in rev-vdW-DF2, 0.50 (55%) in r²SCAN+rVV10, 0.35 (39%) in optB88-vdW and 0.16 (18%) in RPBE. On average rev-vdW-DF2 put the 7 from the gas 0.56 eV (77%) too low, the 5 splittings on the surface 0.29 eV (31%) too low and the 3 recombinations 0.28 eV (22%) too high. In rev-vdW-DF2, 29 differences between them of over 0.2 eV (0.87 on average) were 58% off, and 86% had the right sign. So rev-vdW-DF2 missed our pass mark (0.2 eV and 25%, with differences under 50% off and 85% right in sign). RPBE met it. Trends between faces are barely tested. No measured case had a halogen, a precursor or a large ligand, or was on Mo or a silicide.", "That check is of clean faces. Among spectators only two values were checked, water's binding among O on Ru and CO's barrier to burning among O on Rh (with 0.44 of a layer, against the measured 0.5), and the mean absolute error was 0.18 eV (20% of the mean size) in rev-vdW-DF2, 0.33 (37%) in r²SCAN+rVV10, 0.18 (21%) in optB88-vdW and 0.27 (30%) in RPBE. These are too few for a pass.", "A lower arrangement may exist. A fragment that is no step's reactant has seldom had such a start.", "Of 161 random states and tops on covered faces, a search twice as long from another seed found one lower by over 0.1 eV for 29 (18%), by 1.12 eV at most, and only a higher one for 25. It found one for 1 of the 2 that had none.", "In 14 random cases with no spin in the narrower cells, VASP's r²SCAN+rVV10 gave the saddles' heights over their two ends within 0.008 eV of this program's on average (1.0% of their mean size), and 0.04 eV at worst."], "outcome": "On the lowest proposed path DFT couldn't converge this step's saddle, so the barrier is only an estimate, which may be too high or too low. The top is no stationary point: DFT relaxed it with its reacting coordinates held where PET-MAD's path was highest, and with springs on any other bond within the adsorbate that was about to part. ", "reaction_energy_eV": {"covered": {"rev-vdW-DF2": 0.55, "r²SCAN+rVV10": 0.61, "optB88-vdW": 0.53, "RPBE": 0.01, "range": "0.60 eV, 141% of their mean size (0.08 eV without RPBE)", "signs": "too near zero to tell"}}, "in_rev-vdW-DF2": {"apart": {"SiH4*": "Si to 2 Mo; H to 1 Mo (×2)", "Cl*": "Cl to 2 Mo", "HCl*": "it lies clear of the slab", "SiH3*": "Si to 4 Mo; H to 1 Mo (×2)"}, "at_the_top": {"bonds_to_the_slab_Å": {"Si1–Mo(s)": [2.5, 2.54, 2.59], "H2–Mo(s)": [1.9], "H3–Mo(s)": [1.87], "H5–Mo(s)": [1.86, 1.94], "Cl6–Mo(s)": [2.54, 2.6, 2.71]}, "own_bonds_Å": {"Si1–H2": 1.61, "Si1–H3": 1.64, "Si1–H4": 1.49, "H5–Cl6": 1.48}, "bader_charge_e": -0.72, "bader_charges_e": {"Si1": 1.46, "H2": -0.57, "H3": -0.56, "H4": -0.6, "H5": -0.06, "Cl6": -0.4}, "work_function_eV": {"the_layer_alone": 5.08, "with_it": 4.91}, "wavenumbers_cm-1": "170i 83i 117 198 241 316 344 451 559 586 657 949 1259 1278 1376 1459 1588 2142", "to_the_nearest_spectators_Å": ["H2–Cl(l) 2.74", "Cl6–Cl(l) 3.04", "Si1–Cl(l) 3.04"]}}, "notes": ["HCl* is bound differently on the clean face (Cl to 2 Mo), so the two faces' values are of unlike states."], "doubts": ["Some of these results are doubtful; see the notes after them."], "notes_on_the_results": {"doubts": ["In rev-vdW-DF2 4 of 7 starts of SiH4* didn't stay as they were. The lowest of those became SiH3* + H*, 0.00 eV below the given state, which may be short-lived.", "On PET-MAD 33 of 56 starts of SiH4* broke up, so it may split where it reaches the slab, as most of those starts put it in a ready hole in the layer. Its state is only the lowest that stayed whole.", "In rev-vdW-DF2 3 of 4 starts of HCl* on the clean face didn't stay as they were. The lowest of those became Cl* + H*, 2.75 eV below the given state, which may be short-lived."]}, "run_times": ["a search for a fragment's layers with the learned potential PET-MAD (84 atoms): 1,745 s on 16 vCPUs (AMD EPYC).", "anneals by molecular dynamics, and relaxations with a learned potential, and not DFT (74 atoms): 164 s on one shared H100.", "relaxations with a learned potential, and not DFT (74 atoms): 1 s on one shared H100.", "rev-vdW-DF2 relaxation of a slab in our DFT code, 5 runs (74 atoms): 88 to 139 s each on 16 vCPUs (AMD EPYC, Intel Xeon).", "rev-vdW-DF2 single point on a slab in our DFT code, with a search for lower electronic states, 3 runs (74 to 80 atoms): 23 to 435 s each on 16 vCPUs (AMD EPYC).", "a search for a fragment's poses with the learned potential PET-MAD (71 atoms): 229 s on 16 vCPUs (AMD EPYC).", "a search for a step's saddles with the learned potential PET-MAD, 3 runs (72 to 80 atoms): 790 to 3,443 s each on 16 vCPUs (Intel Xeon).", "a search for a fragment's poses among spectators with the learned potential PET-MAD (79 atoms): 450 s on 16 vCPUs (AMD EPYC).", "rev-vdW-DF2 search for a saddle and its ends in our DFT code, with the learned potential PET-MAD choosing the steps, 2 runs (80 atoms): 4,616 to 5,565 s each on 16 vCPUs (AMD EPYC, Intel Xeon).", "r²SCAN+rVV10 single point on a slab in our DFT code, with a search for lower electronic states, 2 runs (74 to 80 atoms): 201 to 307 s each on 16 vCPUs (AMD EPYC, Intel Xeon).", "optB88-vdW single point on a slab in our DFT code, with a search for lower electronic states, 2 runs (74 to 80 atoms): 78 to 97 s each on 16 vCPUs (AMD EPYC, Intel Xeon).", "RPBE single point on a slab in our DFT code, with a search for lower electronic states, 2 runs (74 to 80 atoms): 65 to 83 s each on 16 vCPUs (AMD EPYC, Intel Xeon).", "rev-vdW-DF2 force constants of an adsorbate by finite differences in our DFT code (80 atoms): 1,052 s on 16 vCPUs (Intel Xeon)."]}